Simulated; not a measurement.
{"formula": "WH2Br6", "space_group": "C2/c", "property": "electric field gradients and quadrupole couplings", "method": {"name": "r²SCAN+U+rVV10 (U = 3 eV on W)", "program": "dft", "known_error": "In our tests on 74 crystals, none a known magnet or with a U, 83 quadrupole couplings lay typically 10% from the measured ones, but small ones can be far off, and in four salts with nearly degenerate d orbitals Fe's Mössbauer splittings were mostly 1.6 to 3 times too large."}, "notes": ["The gradients are for atoms at rest. Vzz is the tensor's principal value of largest size. A coupling is the size of eQVzz/h, for the isotope's tabulated quadrupole moment Q (Stone, IAEA, INDC(NDS)-0833, 2021). A site's number counts its element's sites in the structure's order.", "Spin–orbit coupling is left out, which can move the gradients at and beside W. In our tests it moved some heavy elements' by next to nothing, and Bi's in Bi₂Se₃ by over half.", "We haven't compared a gradient at W with measurement, so the known error doesn't cover it.", "The gradients are those of the magnetic state, whose order, uneven filling of the orbitals or slight distortion can give a site a gradient or an asymmetry that the structure's symmetry forbids. Where it makes a site's atoms differ, the largest is given. An NQR line leaves out the hyperfine field of that order, which would split it.", "Our tests had no ²H.", "The remaining notes are on the crystal's structure and ground state.", "The magnetic orders were compared without spin–orbit coupling, which is strong on W, and can change which is lowest.", "r²SCAN+U+rVV10 can choose the wrong magnetic order, or give one to a crystal that really has none."], "caution": "The crystal's structure or ground state is in some doubt; see the notes after the results.", "values": {"sites": {"W": {"Vzz_1e21_V_per_m2": -15.2, "asymmetry": 0.39}, "H": {"Vzz_1e21_V_per_m2": 1.74, "asymmetry": 0.02, "isotope": "2H", "quadrupole_coupling_size_MHz": 0.12, "highest_NQR_line_MHz": 0.091}, "Br1": {"Vzz_1e21_V_per_m2": -29.1, "asymmetry": 0.42, "Vzz_axis": "at 90° to its shortest bond (to W)", "isotope": "79Br", "quadrupole_coupling_size_MHz": 217, "highest_NQR_line_MHz": 112}, "Br2": {"Vzz_1e21_V_per_m2": 28.4, "asymmetry": 0.7, "Vzz_axis": "towards a neighbouring W", "isotope": "79Br", "quadrupole_coupling_size_MHz": 212, "highest_NQR_line_MHz": 115}, "Br3": {"Vzz_1e21_V_per_m2": 62.2, "asymmetry": 0.14, "Vzz_axis": "towards a neighbouring H", "isotope": "79Br", "quadrupole_coupling_size_MHz": 465, "highest_NQR_line_MHz": 233}}}, "structure": {"cell": {"a": 12.949, "b": 11.391, "c": 6.493, "beta": 95.33}, "sites": [["W", "4e", 0, 0.0942, 0.25], ["H", "8f", 0.1259, 0.4798, 0.4463], ["Br", "8f", 0.1091, 0.0786, 0.6083], ["Br", "8f", 0.1211, 0.2357, 0.1236], ["Br", "8f", 0.1298, 0.4084, 0.6305]], "relaxed_in": "r²SCAN+U+rVV10 (U = 3 eV on W)", "starting_structure": "a calculated one from the Alexandria database"}, "ground_state": {"method": "r²SCAN+U+rVV10", "program": "dft", "energy_above_hull_meV_per_atom": 15, "magnetic_order": "antiferromagnetic", "kind_of_order_is_decided_in_this_method": false}, "notes_on_the_results": {"notes": ["By Löwdin's projections, Br1's p orbital along the axis of Vzz holds 1.90 electrons, and the two across it 1.68 each on average; Br2's p orbital along the axis of Vzz holds 1.60 electrons, and the two across it 1.85 each on average; Br3's p orbital along the axis of Vzz holds 1.32 electrons, and the two across it 1.96 each on average. These counts move charge from anions to cations, so they compare only between sites with like neighbours, and to about 0.03 electron. In our tests such counts followed large changes of a gradient, but not always those of about 10%.", "The remaining notes are on the crystal's structure and ground state.", "The magnetic order is undecided, since the lowest states are too close to rank with confidence.", "The electrons with a U may settle in several states, and this is the lowest that a search found in this cell.", "A U works against bonds between atoms of Mo or W, and favours moments in their place. In this crystal, atoms of Mo or W have moments, and their polyhedra share edges or faces. Not all such neighbours really bond. But if these do, their moments, their couplings and the gap may be false, and a form with shorter bonds may be more stable.", "The gap in r²SCAN+U+rVV10 may be too narrow, but a U on Mo or W can also open a gap in a crystal that is really a metal."]}, "run_times": {"this_property": ["r²SCAN+U+rVV10 single point with electric field gradients (36 atoms, 48 k-points, spin-polarised): 61 s on 16 vCPUs (Intel Xeon).", "r²SCAN+U+rVV10 single point (36 atoms, 48 k-points, spin-polarised): 54 s on 16 vCPUs (Intel Xeon).", "Together these used 31 vCPU-minutes."]}}